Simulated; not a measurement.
{"formula": "Mg2SnGeN4", "space_group": "Pmn2_1", "property": "point defect", "of": {"defect": "Mg on Sn's site"}, "method": {"name": "HSE06 supercell at one k-point, with the atoms held where r²SCAN left them after a search in PBEsol, and corrected for its size", "program": "VASP 6.6.1, with our DFT code for the band gap and the permittivities, and pydefect 0.10.1 for the correction", "known_error": "This sort of defect wasn't checked systematically, but donors' levels deeper than 0.1 eV were 0.3 eV from measured ones on average, and anion vacancies' 0.5 eV; it binds localised holes less deeply than our study in r²SCAN, by up to 2 eV in the widest gaps."}, "notes": ["Charges from +4 to −2 were calculated, in a supercell of 64 atoms whose images lie 10.3 Å apart. There, at one mean-value k-point, away from Γ, VASP relaxed 25 defect structures with PBEsol, and then, with r²SCAN, the best at each charge that the defect held. A relaxation stops, often at its first step in the second functional, once it is predicted to gain under 4 meV more in the first or 8 meV in the second, and that gain is counted. One that runs out of steps may have up to 50 meV left. The size correction (after Kumagai and Oba) uses a static permittivity of 7.9 to 9.9 by axis.", "Each charge's spin was chosen at a k-point that splits degenerate levels, and in PBEsol unless another came close there, so a higher one may be the true one. This Mg has no valence electron left to give once the defect's charge is −2, so at +2 the further holes are on the host's atoms. Only the nearest neighbours are listed, so longer bonds may be left out.", "The remaining notes are on the crystal's structure and ground state.", "The gap in r²SCAN is typically 20 to 30% too narrow, by our tests."], "caution": "Some of these results are doubtful; see the notes after them.", "values": {"host_band_gap_eV": 2.73, "stable_charges": null, "transition_levels": [{"charges": "+3/+2", "above_valence_band_eV": null, "below_conduction_band_eV": null}, {"charges": "+2/0", "above_valence_band_eV": null, "below_conduction_band_eV": null}, {"charges": "0/-1", "above_valence_band_eV": 0.86, "below_conduction_band_eV": 1.87}, {"charges": "-1/-2", "above_valence_band_eV": 1.39, "below_conduction_band_eV": 1.34}]}, "structure": {"cell": {"a": 6.532, "b": 5.856, "c": 5.329}, "sites": [["Mg", "4b", 0.249, 0.1658, 0], ["Sn", "2a", 0, 0.3462, 0.4962], ["Ge", "2a", 0, 0.6665, 0.9935], ["N", "2a", 0, 0.364, 0.1066], ["N", "2a", 0, 0.6693, 0.6445], ["N", "4b", 0.2337, 0.824, 0.1063]], "relaxed_in": "r²SCAN", "starting_structure": "a calculated one from the Alexandria database"}, "ground_state": {"method": "r²SCAN", "program": "our DFT code", "energy_above_hull_meV_per_atom": 19, "magnetic_order": "none"}, "notes_on_the_results": {"notes": ["VASP then ran HSE06 on eight of the defect's structures and on the perfect cell, with the atoms held. Those are the states that were stable in r²SCAN or might become so, and the hybrid hasn't tested any other charge. The valence-band top is the perfect cell's highest level, moved by r²SCAN's step from its k-point to the true top, and the gap of 2.7 eV is HSE06's by our DFT code. These values leave out spin–orbit coupling, which hardly changes the ground state's gap.", "The study in r²SCAN has these doubts. The energy at a charge of +3 turns on whether one of its orbitals shifts with a band edge from r²SCAN to HSE06, so neither that nor its levels are settled. The closed shell at a charge of +2 came out unstable beside a stable open one, from whose structure it wasn't started. So a lower form or spin of it may have been missed, and its energy and levels aren't settled. By this method a hole also traps itself in the perfect crystal, by perhaps 0.19 eV, so no more than the rest of its depth binds it to the defect. Whether a charge more positive than +2 is stable isn't known, since that turns on an energy that this method can't give. The hybrid ran only on its structures, so a level beside a charge of +2 isn't settled here either.", "As the Fermi level rises through the gap, the defect's charge seems to go from +3 to +2, then 0, then −1, then −2. (+3/+2) isn't settled, and came out 0.34 eV above the valence-band top and 2.40 eV below the conduction-band bottom. (+2/0) isn't settled, and came out 0.55 eV above the valence-band top and 2.18 eV below the conduction-band bottom. It takes more than one electron at once (negative U), and there the charge +1 lies 0.43 eV higher. (0/−1) lies 0.86 eV above the valence-band top and 1.87 eV below the conduction-band bottom. (−1/−2) lies 1.39 eV above the valence-band top and 1.34 eV below the conduction-band bottom.", "Counting from the valence-band top, the study from r²SCAN's energies, in the same gap, has (+3/0) at 0.30 eV; (0/−1) unsettled at 1.01 eV; (−1/−2) at 1.59 eV. That study's energy at a charge of −1 isn't plain r²SCAN's, whose self-interaction tends to spread a carrier. The trapped hole's energy is taken from its orbital, as calculated in the same structure without that carrier. Not all of that study's levels are settled.", "At a charge of −2, it has 4 N at 2.06 to 2.10 Å, where Sn had 4 N at 2.05 to 2.09 Å. At a charge of −1, with one unpaired electron and 63% of the atoms' spin on one N, it has 4 N at 2.08 to 2.11 Å, where Sn had 4 N at 2.05 to 2.09 Å. At a charge of 0, with two unpaired electrons and 56% of the atoms' spin on two N, it has 4 N at 2.08 Å, where Sn had 4 N at 2.05 to 2.09 Å. At a charge of +2, it has 4 N at 1.97 to 2.28 Å, where Sn had 4 N at 2.05 to 2.09 Å, and lies 0.7 Å off the site, and one N atom has moved 1.3 Å off its site, and two N have formed a bond of 1.30 Å. At a charge of +3, with one unpaired electron and 59% of the atoms' spin on one N, it has 4 N at 1.97 to 2.28 Å, where Sn had 4 N at 2.05 to 2.09 Å (of which 1 N is now 3.09 Å away), and lies 1.0 Å off the site, and one N atom has moved 2.2 Å off its site, and two N have formed a bond of 1.21 Å.", "At a charge of +3, HSE06 leaves a force of 2.2 eV/Å, net of any in the perfect cell, on an atom, so that state might gain up to some tenths of an eV by relaxing. With self-interaction taken out, the study in r²SCAN traps a hole 1.59 eV from the valence-band top, at a charge of −1. Methods can differ by half an eV or more on such a carrier, even on one structure.", "HSE06 often makes so wide a gap too narrow, by a few tenths of an eV or, in the widest, by over 2 eV, so levels may lie further from one edge or both than is given, and one just inside the true gap may be missed."]}, "run_times": {"this_property": ["Our DFT code, r²SCAN single point (16 atoms, 48 k-points): 11 s on 4 vCPUs (AMD EPYC).", "Our DFT code, HSE06 single point with band energies (16 atoms, 54 k-points, bands at 2 k-points): 1.7 min on 16 vCPUs (AMD EPYC).", "Our DFT code, r²SCAN single point with band energies (16 atoms, 108 k-points, bands at 4 k-points): 14 s on 4 vCPUs (AMD EPYC).", "Our DFT code, r²SCAN DFPT Γ-point phonons, permittivity and Born charges with their ground state (16 atoms, 72 k-points, further k-points of its own for the field's response): 74 s on 16 vCPUs (AMD EPYC).", "pydefect, finite-size charge corrections, 40 runs: 2 to 4 s each on 4 vCPUs (Intel Xeon), summing to 92 s.", "Its runs, timed or not, include those on the perfect crystal, and the semilocal search for the defect's structures."]}}